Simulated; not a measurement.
{"formula": "Sc3SeBr7", "space_group": "P3m1", "property": "band gap", "method": {"name": "HSE06, without phonons or spin–orbit coupling, but for the values that name the coupling", "program": "dft", "known_error": "In our tests on 150 semiconductors to which it gave 1 to 4 eV, HSE06 missed the measured gap by 0.3 eV on average, and was up to about 1 eV too narrow in ionic ones."}, "notes": ["HSE06's band edges were sought on its k-mesh, at points where the ground state's bands lie at or near their edges, and where its own levels pointed to a narrower gap. So a place that symmetry doesn't fix is usually taken from those bands, and is only rough.", "The change that spin–orbit coupling makes to the gap is from HSE06 made self-consistent with it.", "In our tests on 16 gaps under 4 eV, HSE06 with the coupling was 0.2 eV narrower than measured on average, and it can be 1 eV narrower in an ionic crystal.", "Coordinates of k are in the reciprocal axes of the conventional cell."], "values": {"band_gap_eV": 3.44, "gap_type": "indirect, but nearly direct", "valence_top_at": "near k = (0.09, 0.06, 0)", "conduction_bottom_at": "Γ", "least_direct_gap_eV": 3.46, "least_direct_gap_at": "Γ", "band_gap_with_spin_orbit_eV": 3.31, "valence_top_with_spin_orbit_at": "near k = (0.08, 0, 0)", "least_direct_gap_with_spin_orbit_eV": 3.32}, "structure": {"cell": {"a": 7.652, "c": 6.219}, "sites": [["Sc", "3d", 0.1606, 0.8394, 0], ["Se", "1a", 0, 0, 0.2397], ["Br", "1b", "1/3", "2/3", 0.7443], ["Br", "3d", 0.4964, 0.5036, 0.2319], ["Br", "3d", 0.8361, 0.1639, 0.7498]], "relaxed_in": "r²SCAN+rVV10", "starting_structure": "a calculated one, made by putting other elements into a structure from the Materials Project or the Crystallography Open Database and relaxing it with the learned potential PET-OMat"}, "ground_state": {"method": "r²SCAN+rVV10", "program": "dft", "energy_above_hull_meV_per_atom": 19, "band_gap_eV": 2.65, "magnetic_order": "none"}, "notes_on_the_results": {"notes": ["At their nearest, the two edges' k-points lie 0.13 Å⁻¹ apart."]}, "run_times": {"this_property": ["HSE06 single point with band energies, 2 runs (11 atoms, bands at 4 k-points): 35 s (18 k-points) and 48 s (36 k-points) on 16 vCPUs (Intel Xeon).", "r²SCAN+SOC single point with band energies (11 atoms, 36 k-points, with a search for the band edges over many further k-points): 12 s on 16 vCPUs (Intel Xeon).", "HSE06+SOC single point with band energies (11 atoms, 18 k-points, bands at 2 k-points): 5.2 min on 16 vCPUs (Intel Xeon).", "r²SCAN single point, 2 runs (11 atoms): 12 s (36 k-points) and 18 s (150 k-points) on 4 vCPUs (Intel Xeon).", "r²SCAN single point with band energies, 4 runs (11 atoms, 36 k-points): from 14 s (bands at 15 k-points) to 21 s (bands at 40 k-points) on 4 vCPUs (Intel Xeon), summing to 67 s.", "Together these used 1.9 vCPU-hours."]}}